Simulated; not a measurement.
{"formula": "CaCo2Ge2", "space_group": "I4/mmm", "property": "surface energy and work function", "of": {"face": "(1 0 3)", "termination": "Co, with Ge at 0.38 Å beneath it as cut"}, "method": {"name": "r²SCAN on a slab", "program": "dft", "known_error": "In our r²SCAN tests on four faces of Fe and Ni, work functions were 0.25 to 1.0 eV too low, and Fe's mean surface energy matched measurement; other magnets' are untested."}, "notes": ["Those differ slightly, which adds to the error of any difference between the runs, and can by itself fail a check.", "The slab was started in the crystal's magnetic order, and no other was tried at the face.", "The surface stress is rough: in our test on one face of a metal, it went from 0.8 to 1.9 N/m with the mesh and the thickness.", "The moments are sizes, for each element's outermost atoms, however deep those lie. Each is within a sphere whose radius is about 0.4 of its atom's shortest bond, so a change in that bond at the face changes the value by that alone.", "The slab is bare and stoichiometric. A learned potential (PET-OMat) chose its cut and starting positions, from which r²SCAN relaxed it. A reconstruction may have been missed, and no other thickness was tried."], "caution": "The crystal's structure or ground state is in some doubt; see the notes after the results.", "structure": {"cell": {"a": 3.946, "c": 10.279}, "sites": [["Ca", "2a", 0, 0, 0], ["Co", "4d", 0, 0.5, 0.25], ["Ge", "4e", 0, 0, 0.368]], "relaxed_in": "r²SCAN", "starting_structure": "a calculated one from the Materials Project", "slab": {"atoms": 40, "thickness_A": 10.3, "surface_cell": {"a": 3.95, "b": 15.68, "gamma": 90.0}}}, "values": {"surface_energy_J_per_m2": 1.16, "work_function_eV": 3.85, "tensile_surface_stress_averaged_over_directions_N_per_m": -0.6, "outer_atoms_move_out_from_slab_middle_A": {"Co": -0.28}, "moment_within_spheres_of_topmost_atoms_μB": {"Co": 1.47}, "their_moment_within_spheres_in_the_crystal_μB": {"Co": 0.55}}, "ground_state": {"method": "r²SCAN", "program": "dft", "energy_above_hull_meV_per_atom": 0, "magnetic_order": "antiferromagnetic", "kind_of_order_is_decided_in_this_method": false}, "notes_on_the_results": {"notes": ["The cut breaks 19.4 Ca–Co (3.24 Å), 12.9 Ca–Ge (3.10 Å), 6.5 Co–Co (2.79 Å), 6.5 Co–Ge (2.32 Å) and 3.2 Ge–Ge (2.71 Å) bonds per nm², for the two new faces together.", "The remaining notes are on the crystal's structure and ground state.", "The magnetic order is undecided, since the lowest states are too close to rank with confidence. DFT often gives a metal weak moments that the real one lacks, so this one's may not be real."]}, "run_times": {"this_property": ["The learned potential PET-OMat, first guess at the structure, which DFT may not use (10 atoms): 8 s on 4 vCPUs (Intel Xeon).", "The learned potential PET-OMat, screening and relaxations of candidate slabs, 3 runs (at most 96 atoms): from 41 s (1 face) to 2.6 min (12 faces) on 16 vCPUs (AMD EPYC), summing to 4.6 min.", "r²SCAN relaxation in a fixed cell, 2 runs (spin-polarised, cell with vacuum): 2.8 min (10 atoms, 100 k-points, 4 steps) and 2.8 min (20 atoms, 49 k-points, 5 steps) on 4 vCPUs (Intel Xeon).", "r²SCAN relaxation in a fixed cell, 2 runs (spin-polarised, cell with vacuum): 90 s (40 atoms, 30 k-points, 5 steps) and 5.2 min (30 atoms, 40 k-points, 7 steps) on 16 vCPUs (AMD EPYC).", "r²SCAN single point, 5 runs (spin-polarised): from 39 s (10 atoms, 1,372 k-points) to 3.5 min (20 atoms, 100 k-points, cell with vacuum) on 4 vCPUs, summing to 9.0 min.", "r²SCAN single point, 3 runs (spin-polarised): from 35 s (10 atoms, 1,260 k-points) to 3.4 min (30 atoms, 70 k-points, cell with vacuum) on 16 vCPUs (AMD EPYC), summing to 5.5 min.", "r²SCAN single point (40 atoms, 56 k-points, spin-polarised, cell with vacuum): 8 s on one H100 GPU.", "r²SCAN relaxation in a fixed cell, with its SCF unconverged (30 atoms, 40 k-points, spin-polarised, cell with vacuum): 12 min on 16 vCPUs (AMD EPYC).", "r²SCAN relaxation in a fixed cell (30 atoms, 40 k-points, spin-polarised, cell with vacuum, 5 steps): 41 min on 32 vCPUs (AMD EPYC).", "Together these used 30 vCPU-hours and 8 s of an H100.", "These runs were for 5 cuts of its faces together."]}}